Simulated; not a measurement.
{"formula": "Ca3Au4In4", "space_group": "Immm", "property": "relaxed structure and formation energy", "method": {"name": "r²SCAN", "program": "our DFT code", "known_error": "On alloys and other crystals with few anions or none in our tests, it missed measured formation enthalpies by 0.05 eV per atom and volumes by 1.5% on average. Its competing phases and elements may have used any of our builds. Put on one zero, their energies agreed within 0.13 meV per atom in nine of ten, but about one magnetic run in fifty ended in another state."}, "notes": ["A learned potential took the relaxation's first steps, and DFT finished it. No distortion of lower symmetry was looked for, except any that an order of spins or orbitals brings, so the crystal may be unstable against one.", "The values with spin–orbit coupling rest on a further run, with no atom moved. All the others leave it out. In our tests on six compounds, our DFT code and VASP differed by 0.01 eV per atom on average in the coupling's effect on the formation energy.", "The hull is built from a list of measured and predicted phases of these elements, in the same method. Most of those were relaxed by a learned potential and then loosely by DFT, which in a few left the potential's cell as it was.", "In our tests the cohesive energies of 22 transition metals missed by 0.4 eV per atom on average, and a compound carries its elements' errors in proportion.", "The states at the Fermi level are averaged over about 0.1 eV.", "A label such as Ca1 counts that element's sites, in the structure's order.", "The formation energy is relative to fcc Ca, fcc Au and tetragonal In.", "Our list of phases has no other structure of this formula, so none was compared."], "values": {"formation_energy_eV_per_atom": -0.679, "energy_above_hull_meV_per_atom": 14, "cohesive_energy_eV_per_atom": 3.36, "band_gap_eV": 0.0, "states_at_fermi_level_per_eV_per_atom": 0.43, "unenhanced_sommerfeld_coefficient_mJ_per_K2_per_mol_of_atoms": 1.01, "density_g_per_cm3": 8.67, "volume_Å3_per_atom": 23.82, "magnetic_order": "none", "formation_energy_with_spin_orbit_eV_per_atom": -0.694, "band_gap_with_spin_orbit_eV": 0.0, "states_at_fermi_level_with_spin_orbit_per_eV_per_atom": 0.47, "dimensions_of_bonding": 3, "is_polar": false, "nearest_neighbours_Å": {"Au–In": 2.75, "Ca–Au": 3.22}, "neighbours": {"Ca1": "6 Au (4 at 3.30 and 2 at 3.36 Å) and 8 In at 3.75 Å", "Ca2": "6 Au (4 at 3.22 and 2 at 3.26 Å), 6 In (4 at 3.31 and 2 at 3.53 Å) and 1 Ca at 3.67 Å", "Au1": "2 In at 2.75 Å, 1 Au at 2.92 Å and 6 Ca (4 at 3.22 and 2 at 3.30 Å)", "Au2": "6 In (4 at 2.80 and 2 at 2.87 Å) and 3 Ca (2 at 3.26 and 1 at 3.36 Å)", "In": "4 Au (1 at 2.75, 2 at 2.80 and 1 at 2.87 Å), 3 In (1 at 3.11 and 2 at 3.36 Å) and 5 Ca (2 at 3.31, 1 at 3.53 and 2 at 3.75 Å)"}, "lowest_mixture_of_other_formulas": [{"formula": "CaAuIn", "space_group": "Pnma", "share_of_atoms": 0.441, "formation_energy_eV_per_atom": -0.765, "structure_is_from": "the Materials Project"}, {"formula": "Ca2Au3In4", "space_group": "Pnma", "share_of_atoms": 0.441, "formation_energy_eV_per_atom": -0.626, "structure_is_from": "the Materials Project"}, {"formula": "Ca4Au10In3", "space_group": "Cmce", "share_of_atoms": 0.119, "formation_energy_eV_per_atom": -0.668, "structure_is_from": "the Materials Project"}], "energy_above_that_mixture_meV_per_atom": 14}, "structure": {"cell": {"a": 4.4, "b": 7.824, "c": 15.221}, "sites": [["Ca", "2a", 0, 0, 0], ["Ca", "4j", 0.5, 0, 0.3794], ["Au", "4h", 0, 0.1864, 0.5], ["Au", "4i", 0, 0, 0.2211], ["In", "8l", 0, 0.301, 0.3291]], "relaxed_in": "r²SCAN", "before_relaxation": {"source": "a calculated one from the Alexandria database", "space_group": "Immm", "cell": {"a": 4.445, "b": 7.873, "c": 15.408}, "sites": [["Ca", "2a", 0, 0, 0], ["Ca", "4j", 0.5, 0, 0.3796], ["Au", "4h", 0, 0.1873, 0.5], ["Au", "4i", 0, 0, 0.2214], ["In", "8l", 0, 0.3007, 0.3291]]}}, "notes_on_the_results": {"notes": ["The relaxed crystal is itself among the listed phases, one from Alexandria.", "No lower state came from starting with parallel spins."]}, "run_times": {"relaxation_and_ground_state": ["The learned potential PET-MAD, first guess at the structure, which DFT may not use (11 atoms): 11 s on 4 vCPUs (AMD EPYC).", "Our DFT code, r²SCAN single point, 5 runs (11 atoms): from 11 s (135 k-points, spin-polarised, light settings) to 20 s (384 k-points) on 4 vCPUs, summing to 71 s.", "Our DFT code, r²SCAN relaxation, 2 runs (11 atoms): 16 s (160 k-points, 6 steps) and 42 s (384 k-points, 5 steps) on 4 vCPUs (AMD EPYC 9R45).", "Our DFT code, r²SCAN single point with band energies (11 atoms, 192 k-points, bands at 175 k-points): 42 s on 4 vCPUs (Intel Xeon 6975P-C).", "Our DFT code, r²SCAN single point with density of states (11 atoms, 80 k-points, 640-point k-mesh for the density of states): 23 s on 4 vCPUs (AMD EPYC 9R45).", "Our DFT code, r²SCAN+SOC single point with density of states (11 atoms, 80 k-points, 640-point k-mesh for the density of states): 95 s on 4 vCPUs (AMD EPYC 9R45).", "Together these used 20 vCPU-minutes."]}}